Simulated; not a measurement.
{"formula": "Hf3Cu8", "space_group": "Pnma", "property": "plasma frequency and Fermi velocity", "method": {"name": "r²SCAN", "program": "The DFT code and BoltzTraP2 26.3.1", "known_error": "In our tests on 28 metals, its plasma frequencies missed the measured ones by 13% in the median and were mostly too high, most of all in the magnets Fe and FeSn, at 1.7 and 2.6 times the measured."}, "notes": ["BoltzTraP2 interpolated the bands from 2990 irreducible k-points. The sums over the Fermi surface are at 300 K, without spin–orbit coupling. The plasma frequency is Drude's, unscreened. All electrons are taken to have one mean free path λ, which isn't calculated. Correlations that make electrons heavier are left out."], "structure": {"cell": {"a": 7.751, "b": 8.074, "c": 9.871}, "sites": [["Hf", "4c", 0.0402, 0.25, 0.048], ["Hf", "8d", 0.0627, 0.5536, 0.6409], ["Cu", "4c", 0.1305, 0.25, 0.7655], ["Cu", "4c", 0.1766, 0.25, 0.5171], ["Cu", "4c", 0.2164, 0.25, 0.2747], ["Cu", "4c", 0.3836, 0.25, 0.9027], ["Cu", "8d", 0.1211, 0.5784, 0.1601], ["Cu", "8d", 0.199, 0.5001, 0.9074]], "relaxed_in": "r²SCAN", "starting_structure": "a measured one from the Crystallography Open Database"}, "values": {"plasma_frequency_eV": 1.79, "rms_fermi_velocity_1e5_m_per_s": 1.75, "resistivity_times_mean_free_path_1e-16_ohm_m2": 29.5, "lowest_plasma_frequency_eV": 1.72, "highest_plasma_frequency_eV": 1.84, "resistivity_times_mean_free_path_along_best_axis_1e-16_ohm_m2": 28.2, "resistivity_times_mean_free_path_along_worst_axis_1e-16_ohm_m2": 31.9}, "ground_state": {"method": "r²SCAN", "program": "dft", "energy_above_hull_meV_per_atom": 1, "magnetic_order": "none"}, "notes_on_the_results": {"notes": ["The plasma frequency is 1.84 eV along b, 1.81 along c and 1.72 along a, with a root mean square of 1.79. On their own k-mesh, these sums have 0.56 states per eV and atom at the Fermi level.", "The resistivity times λ is 28.2 × 10⁻¹⁶ Ω m² along c, 28.6 along b and 31.9 along a, with a harmonic mean of 29.5."]}, "run_times": {"this_property": ["r²SCAN single point with band energies, 33 runs (44 atoms, 72 k-points): from 34 s (bands at 30 k-points) to 10 min (bands at 160 k-points) on 16 vCPUs, summing to 2.0 h.", "BoltzTraP2, band interpolation and Boltzmann transport, 6 runs (44 atoms): from 3 s (17 bands, 30 irreducible k-points) to 67 s (17 bands, 2,990 irreducible k-points) on 4 vCPUs (AMD EPYC), summing to 91 s.", "Together these used 33 vCPU-hours."]}}